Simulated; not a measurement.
{"formula": "Mg3MnTa3N8", "space_group": "R-3m", "property": "electric field gradients and quadrupole couplings", "method": {"name": "r²SCAN", "program": "dft", "known_error": "In our tests on 74 crystals, none a known magnet or with a U, 83 quadrupole couplings lay typically 10% from the measured ones, but small ones can be far off, and in four salts with nearly degenerate d orbitals Fe's Mössbauer splittings were mostly 1.6 to 3 times too large."}, "notes": ["The gradients are for atoms at rest. Vzz is the tensor's principal value of largest size. A coupling is the size of eQVzz/h, for the isotope's tabulated quadrupole moment Q (Stone, IAEA, INDC(NDS)-0833, 2021). A site's number counts its element's sites in the structure's order.", "Spin–orbit coupling is left out, which can move the gradients at and beside Ta. In our tests it moved some heavy elements' by next to nothing, and Bi's in Bi₂Se₃ by over half.", "The gradients are those of the magnetic state, whose order, uneven filling of the orbitals or slight distortion can give a site a gradient or an asymmetry that the structure's symmetry forbids. Where it makes a site's atoms differ, the largest is given. An NQR line leaves out the hyperfine field of that order, which would split it.", "The remaining notes are on the crystal's structure and ground state.", "r²SCAN can give a metal moments that are too large, or that the real one lacks, and can choose the wrong order."], "caution": "Some of these results are doubtful; see the notes after them.", "structure": {"cell": {"a": 6.054, "c": 15.209}, "sites": [["Mg", "9d", 0.5, 0, 0.5], ["Mn", "3a", 0, 0, 0], ["Ta", "9e", 0.5, 0, 0], ["N", "6c", 0, 0, 0.253], ["N", "18h", 0.1613, 0.8387, 0.074]], "relaxed_in": "r²SCAN", "starting_structure": "a calculated one from the Alexandria database"}, "values": {"sites": {"Mg": {"Vzz_1e21_V_per_m2": -0.22, "asymmetry": 0.71, "isotope": "25Mg", "quadrupole_coupling_size_MHz": 1.06, "highest_NQR_line_MHz": 0.295}, "Mn": {"Vzz_1e21_V_per_m2": -2.99, "asymmetry": 0.0, "Vzz_axis": "along c", "isotope": "55Mn", "quadrupole_coupling_size_MHz": 23.9, "highest_NQR_line_MHz": 7.16}, "Ta": {"Vzz_1e21_V_per_m2": -9.64, "asymmetry": 0.66, "isotope": "181Ta", "quadrupole_coupling_size_MHz": 739, "highest_NQR_line_MHz": 151}, "N1": {"Vzz_1e21_V_per_m2": -0.01}, "N2": {"Vzz_1e21_V_per_m2": 2.46, "asymmetry": 0.13, "isotope": "14N", "quadrupole_coupling_size_MHz": 1.22, "highest_NQR_line_MHz": 0.953}}}, "ground_state": {"method": "r²SCAN", "program": "dft", "energy_above_hull_meV_per_atom": 83, "magnetic_order": "antiferromagnetic"}, "notes_on_the_results": {"notes": ["By Löwdin's projections, Mn's d orbitals hold 5.29 electrons, and dxy + dx²−y² − (dxz + dyz)/2 − dz² is −0.07, with z along the axis of Vzz. These counts move charge from anions to cations, so they compare only between sites with like neighbours, and to about 0.03 electron. A positive imbalance makes Vzz more positive, but uneven p orbitals, which aren't counted, often outweigh it.", "At Mg, Ta, N1 and N2, a coarser mesh of k-points may change the gradient by up to a quarter, or by 0.04 × 10²¹ V/m² where it is small.", "At N1 the asymmetry comes out as 0.00, and 14N's coupling and highest NQR line as 0.0051 and 0.0038 MHz. Only Vzz is given as a value, and it shows only that the gradient is near zero, since in a metal so small a one may be mostly the k-mesh's noise.", "The remaining notes are on the crystal's structure and ground state.", "The ground state's Fermi level lies about 0.8 eV above a gap of about 0.7 eV, with 2 electrons between them for every 30 atoms.", "Without a U, r²SCAN may turn an insulating nitride with moments into a metal: in our tests HSE06 opened a gap of over 0.3 eV in 12 of 40 such metals."]}, "run_times": {"this_property": ["r²SCAN single point with electric field gradients, 2 runs (30 atoms, spin-polarised): 62 s (196 k-points) and 63 s (392 k-points) on 16 vCPUs (Intel Xeon).", "r²SCAN single point (30 atoms, 256 k-points, spin-polarised): 51 s on 16 vCPUs (Intel Xeon).", "Together these used 47 vCPU-minutes."]}}